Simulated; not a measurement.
{"formula": "BaTe3", "space_group": "Pmma", "property": "Bader charges", "method": {"name": "r²SCAN+rVV10, with Bader's analysis of the density", "program": "our DFT code", "known_error": "In our tests on over 100 crystals, our DFT code's and VASP's mean charges of an element differed by 0.01 e in the median, and by about 0.3 e at most, in perchlorates, where our DFT code's match a calculation with all the electrons."}, "notes": ["Sites are numbered by element in the order of the structure's list, and are given only where an element's atoms differ by 0.05 e or more.", "A Bader charge is not an oxidation state: in a salt it's usually smaller, and in an alloy it also counts how the atoms share the space.", "Our own script averages the atoms' charges, and gives any maximum of the density on a bond between two like atoms of a non-metal or metalloid to those atoms.", "Electrons between the atoms, as in an electride, count as an atom's unless the density has a maximum there.", "The values leave out spin–orbit coupling."], "caution": "The crystal's structure or ground state is in some doubt; see the notes after the results.", "structure": {"cell": {"a": 11.321, "b": 5.744, "c": 4.508}, "sites": [["Ba", "2a", 0, 0, 0], ["Te", "2d", 0, 0.5, 0.5], ["Te", "2e", 0.25, 0, 0.4771], ["Te", "2f", 0.25, 0.5, 0.2787]], "relaxed_in": "r²SCAN+rVV10", "starting_structure": "a guess, made by putting other elements into another crystal's structure, and relaxing or resizing it with learned potentials"}, "values": {"mean_charges_e": {"Ba": 1.43, "Te": -0.48}, "charges_of_unlike_sites_e": {"Te1": -0.61, "Te2": -0.68, "Te3": -0.14}, "mean_basin_volumes_Å3": {"Ba": 28.8, "Te": 39.3}}, "ground_state": {"method": "r²SCAN+rVV10", "program": "our DFT code", "energy_above_hull_meV_per_atom": 69, "magnetic_order": "none"}, "notes_on_the_results": {"notes": ["The remaining notes are on the crystal's structure and ground state.", "The crystal lies 69 meV per atom above another structure of this formula, one from the Materials Project in space group P-42_1m.", "The ground state's bands, in r²SCAN+rVV10, touch or overlap only slightly, and that functional can close a real gap."]}, "run_times": {"this_property": ["Our DFT code, r²SCAN+rVV10 single point with Bader charges (8 atoms, 288 k-points): 32 s on 4 vCPUs (AMD EPYC)."]}}